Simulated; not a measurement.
{"formula": "Li2HPO4", "space_group": "Pmn2_1", "property": "relaxed structure and formation energy", "method": {"name": "r²SCAN", "program": "dft", "known_error": "On oxides and halides in our tests, it missed measured formation enthalpies by 0.07 eV per atom and volumes by 1% on average. Its competing phases and elements may have used any of our builds. Put on one zero, their energies agreed within 0.13 meV per atom in nine of ten, but about one magnetic run in fifty ended in another state."}, "notes": ["A learned potential took the relaxation's first steps, and DFT finished it. No distortion of lower symmetry was looked for, except any that an order of spins or orbitals brings, so the crystal may be unstable against one.", "The hull is built from a list of measured and predicted phases of these elements, in the same method. Most of those were relaxed by a learned potential and then loosely by DFT, which in a few left the potential's cell as it was.", "A label such as O1 counts that element's sites, in the structure's order.", "The formation energy is relative to bcc Li, H₂ molecules, black P (measured enthalpies usually start from red P or else from white P, which lies higher) and O₂ molecules.", "Our list of phases has no other structure of this formula, so none was compared.", "The gap in r²SCAN is typically 20 to 30% too narrow, by our tests."], "values": {"formation_energy_eV_per_atom": -2.237, "energy_above_hull_meV_per_atom": 35, "cohesive_energy_eV_per_atom": 4.77, "band_gap_eV": 5.92, "gap_is_direct": false, "least_direct_gap_eV": 6.0, "density_g_per_cm3": 2.32, "volume_Å3_per_atom": 9.84, "magnetic_order": "none", "dimensions_of_bonding": 3, "is_polar": true, "nearest_neighbours_Å": {"H–O": 0.98, "P–O": 1.51, "Li–O": 1.91}, "neighbours": {"Li": "4 O at 1.91 to 2.04 Å [LiO₄ tetrahedron, angles 99 to 115°]", "H": "1 O at 0.98 Å, facing 1 O at 2.45 Å (O–H···O 125°)", "P": "4 O (1 at 1.51, 2 at 1.52 and 1 at 1.66 Å)", "O1": "1 P at 1.51 Å and 2 Li at 1.92 Å", "O2": "1 H at 0.98 Å, 1 P at 1.66 Å and 2 Li at 2.04 Å", "O3": "1 P at 1.52 Å and 2 Li at 1.91 and 1.97 Å"}, "shortest_distances_of_other_pairs_Å": {"Li–Li": 2.93}, "lowest_mixture_of_other_formulas": [{"formula": "Li3PO4", "space_group": "Pmn2_1", "share_of_atoms": 0.5, "formation_energy_eV_per_atom": -2.588, "structure_is_from": "the Materials Project"}, {"formula": "LiH2PO4", "space_group": "Pna2_1", "share_of_atoms": 0.5, "formation_energy_eV_per_atom": -1.957, "structure_is_from": "the Materials Project"}], "energy_above_that_mixture_meV_per_atom": 35}, "structure": {"cell": {"a": 6.441, "b": 5.146, "c": 4.75}, "sites": [["Li", "4b", 0.2373, 0.1652, 0], ["H", "2a", 0, 0.4939, 0.4141], ["P", "2a", 0, 0.6642, 0.9897], ["O", "2a", 0, 0.3784, 0.9152], ["O", "2a", 0, 0.6706, 0.3392], ["O", "4b", 0.1962, 0.8075, 0.9041]], "relaxed_in": "r²SCAN", "before_relaxation": {"source": "a calculated one from the Alexandria database", "space_group": "Pmn2_1", "cell": {"a": 6.595, "b": 5.223, "c": 4.837}, "sites": [["Li", "4b", 0.2373, 0.1678, 0], ["H", "2a", 0, 0.4988, 0.409], ["P", "2a", 0, 0.6671, 0.9885], ["O", "2a", 0, 0.3823, 0.9178], ["O", "2a", 0, 0.6751, 0.336], ["O", "4b", 0.1935, 0.8088, 0.9038]]}}, "notes_on_the_results": {"notes": ["Through its 4 O, Li shares corners with 4 Li (Li–O–Li 98 to 112°) and 4 P. Through its 4 O, P shares corners with 8 Li.", "No moments survive from a start with parallel spins.", "The band gap is indirect, from the zone-boundary point k = (0, 0.5, 0) to Γ. The least direct gap lies at Γ. Here k is in the reciprocal axes of the conventional cell."]}, "run_times": {"relaxation_and_ground_state": ["The learned potential PET-MAD, first guess at the structure, which DFT may not use (16 atoms): 9 s on 4 vCPUs (Intel Xeon).", "r²SCAN single point, 2 runs (16 atoms): 22 s (72 k-points, spin-polarised) and 25 s (240 k-points) on 4 vCPUs (Intel Xeon).", "r²SCAN relaxation (16 atoms, 72 k-points, 6 steps): 21 s on 4 vCPUs (Intel Xeon).", "r²SCAN single point with band energies (16 atoms, 72 k-points, bands at 91 k-points): 17 s on 16 vCPUs (Intel Xeon).", "r²SCAN single point with band energies (16 atoms, 72 k-points, bands at 8 k-points): 13 s on 4 vCPUs (Intel Xeon).", "Together these used 11 vCPU-minutes."]}}